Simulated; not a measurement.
{"formula": "Na3Tl3IrO8", "space_group": "R-3m", "property": "relaxed structure and formation energy", "method": {"name": "r²SCAN", "program": "Our DFT code, and our DFT code for spin–orbit coupling, in r²SCAN's locally collinear form", "known_error": "On oxides and halides in our tests, it missed measured formation enthalpies by 0.07 eV per atom and volumes by 1% on average. Its competing phases and elements may have used any of our builds. Put on one zero, their energies agreed within 0.13 meV per atom in nine of ten, but about one magnetic run in fifty ended in another state."}, "notes": ["A learned potential took the relaxation's first steps, and DFT finished it. No distortion of lower symmetry was looked for, except any that an order of spins or orbitals brings, so the crystal may be unstable against one.", "The hull is built from a list of measured and predicted phases of these elements, in the same method. Most of those were relaxed by a learned potential and then loosely by DFT, which in a few left the potential's cell as it was.", "In our tests the cohesive energies of 22 transition metals missed by 0.4 eV per atom on average, and a compound carries its elements' errors in proportion.", "Without spin–orbit coupling, which lowers free atoms of Tl, Pb, Bi and Po, the cohesive energy is too high.", "The states at the Fermi level are averaged over about 0.1 eV.", "A label such as O1 counts that element's sites, in the structure's order.", "The formation energy is relative to bcc Na, hcp Tl, fcc Ir and O₂ molecules.", "Our list of phases has no other structure of this formula, so none was compared.", "Without a U, r²SCAN can turn an insulating oxide or halide with moments into a metal.", "The magnetic orders were compared without spin–orbit coupling, which is strong on Ir, and can change which is lowest.", "r²SCAN can give a metal moments that are too large, or that the real one lacks, and can choose the wrong order."], "caution": "Some of these results are doubtful; see the notes after them.", "values": {"formation_energy_eV_per_atom": -1.161, "energy_above_hull_meV_per_atom": 8, "cohesive_energy_eV_per_atom": 3.78, "band_gap_eV": 0.0, "states_at_fermi_level_per_eV_per_atom": 0.25, "unenhanced_sommerfeld_coefficient_mJ_per_K2_per_mol_of_atoms": 0.6, "density_g_per_cm3": 7.89, "volume_Å3_per_atom": 14.06, "magnetic_order": "ferromagnetic", "kind_of_order_is_decided_in_this_method": false, "net_moment_μB_per_formula_unit": 1.0, "formation_energy_with_spin_orbit_eV_per_atom": -1.151, "band_gap_with_spin_orbit_eV": 0.0, "states_at_fermi_level_with_spin_orbit_per_eV_per_atom": 0.1, "dimensions_of_bonding": 3, "is_polar": false, "nearest_neighbours_Å": {"Ir–O": 1.99, "Tl–O": 2.3, "Na–O": 2.42}, "neighbours": {"Na": "6 O (2 at 2.42 and 4 at 2.44 Å) [NaO₆ octahedron, angles 73 to 107°]", "Tl": "6 O (2 at 2.30 and 4 at 2.35 Å) [TlO₆ octahedron, angles 71 to 109°]", "Ir": "6 O at 1.99 Å [IrO₆ octahedron, angles 87 to 93°]", "O1": "3 Tl at 2.30 Å and 3 Na at 2.42 Å", "O2": "1 Ir at 1.99 Å, 2 Tl at 2.35 Å and 2 Na at 2.44 Å"}, "shortest_distances_of_other_pairs_Å": {"Na–Tl": 3.33, "Na–Ir": 3.33, "Na–Na": 3.35, "Tl–Tl": 3.35, "Tl–Ir": 3.35}, "lowest_mixture_of_other_formulas": [{"formula": "NaTlO2", "space_group": "R-3m", "share_of_atoms": 0.6, "formation_energy_eV_per_atom": -1.212, "structure_is_from": "the Materials Project"}, {"formula": "Tl2Ir2O7", "space_group": "Fd-3m", "share_of_atoms": 0.153, "formation_energy_eV_per_atom": -0.925, "structure_is_from": "Alexandria"}, {"formula": "Na3IrO4", "space_group": "C2/m", "share_of_atoms": 0.133, "formation_energy_eV_per_atom": -1.464, "structure_is_from": "our own calculations"}, {"formula": "Tl8Ir8O25", "space_group": "R3m", "share_of_atoms": 0.114, "formation_energy_eV_per_atom": -0.93, "structure_is_by_analogy": true}], "energy_above_that_mixture_meV_per_atom": 8}, "structure": {"cell": {"a": 6.705, "c": 16.248}, "sites": [["Na", "9d", 0.5, 0, 0.5], ["Tl", "9e", 0.5, 0, 0], ["Ir", "3a", 0, 0, 0], ["O", "6c", 0, 0, 0.2565], ["O", "18h", 0.1434, 0.8566, 0.0667]], "relaxed_in": "r²SCAN", "before_relaxation": {"source": "a calculated one from the Alexandria database", "space_group": "R-3m", "cell": {"a": 6.812, "c": 16.584}, "sites": [["Na", "9d", 0.5, 0, 0.5], ["Tl", "9e", 0.5, 0, 0], ["Ir", "3a", 0, 0, 0], ["O", "6c", 0, 0, 0.2566], ["O", "18h", 0.1418, 0.8582, 0.0662]]}}, "notes_on_the_results": {"notes": ["The values with spin–orbit coupling rest on a further run, with no atom moved and the spins started along c. All the others leave it out. In our tests on six compounds, our DFT code and VASP differed by 0.01 eV per atom on average in the coupling's effect on the formation energy. The states vary steeply with energy near the Fermi level, so their average can be far from the density at that level itself.", "Through its 6 O, Na shares edges with 4 Na, 4 Tl and 2 Ir, and corners with 6 Tl. Through its 6 O, Tl shares edges with 4 Na, 4 Tl and 2 Ir, and corners with 6 Na. Through its 6 O, Ir shares edges with 6 Na and 6 Tl.", "The magnetic order is undecided, since the lowest states are too close to rank with confidence.", "The Ir ions lie on a symmetry axis and, by a rough count from the net moment, may have their d level partly filled. Uniform strains that split it led to no clearly lower state, but no run started from a Jahn–Teller distortion that alternates from ion to ion. So r²SCAN could have missed a gap that needs such a distortion, or an order of the orbitals or charges.", "Spin–orbit coupling takes its largest spin moment from 0.52 to 0.07 μB.", "The run with the coupling was started afresh, and also from larger moments. The starts ended within 0.1 meV per atom of each other, and the first is given.", "With spin–orbit coupling, Ir's spin density can point many ways within each atom, and r²SCAN has no unique form for that. The run with it takes the locally collinear form, which follows the spin's direction at each point. The gap and Ir's spin can depend strongly on that choice, and on the code. The projected form, which is our DFT code's default and takes only the spin along one axis, tends to give narrower gaps, and the multicollinear form wider ones. None is known to be the most accurate. We haven't tested this form's energies or densities of states against another code."]}, "run_times": {"relaxation_and_ground_state": ["The learned potential PET-MAD, first guess at the structure, which DFT may not use (15 atoms): 14 s on 4 vCPUs (AMD EPYC).", "Our DFT code, r²SCAN single point, 8 runs (15 atoms): from 10 s (50 k-points, spin-polarised) to 23 s (4×4×4 k-mesh, spin-polarised, light settings) on 4 vCPUs (Intel Xeon), summing to 2.1 min.", "Our DFT code, r²SCAN single point, 8 runs (spin-polarised): from 8 s (30 atoms, 49 k-points, light settings) to 59 s (60 atoms, 64 k-points, light settings) on 16 vCPUs, summing to 2.5 min.", "Our DFT code, r²SCAN relaxation (15 atoms, 6×6×6 k-mesh, spin-polarised, 6 steps): 16 s on 16 vCPUs (Intel Xeon).", "Our DFT code, r²SCAN single point with band energies, 2 runs (15 atoms, 8×8×8 k-mesh, spin-polarised): 9 s (bands at 21 k-points) and 20 s (bands at 111 k-points) on 16 vCPUs.", "Our DFT code, r²SCAN single point (15 atoms, 108 k-points, with the density of states on a finer mesh, spin-polarised): 1.8 min on 4 vCPUs (Intel Xeon).", "Our DFT code, r²SCAN+SOC single point, 2 runs (15 atoms, 108 k-points, with the density of states on a finer mesh): 6.9 to 8.1 min each on 4 vCPUs (Intel Xeon).", "Together these used 2.1 vCPU-hours."]}}